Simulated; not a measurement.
{"formula": "Pd15InSn4", "space_group": "P4/mmm", "property": "Bader charges", "method": {"name": "r²SCAN, with Bader's analysis of the density", "program": "our DFT code", "known_error": "In our tests on over 100 crystals, our DFT code's and VASP's mean charges of an element differed by 0.01 e in the median, and by about 0.3 e at most, in perchlorates, where our DFT code's match a calculation with all the electrons."}, "notes": ["A Bader charge is not an oxidation state: in a salt it's usually smaller, and in an alloy it also counts how the atoms share the space.", "Our own script averages the atoms' charges, and gives any maximum of the density on a bond between two like atoms of a non-metal or metalloid to those atoms.", "Electrons between the atoms, as in an electride, count as an atom's unless the density has a maximum there.", "The values leave out spin–orbit coupling."], "structure": {"cell": {"a": 4.002, "c": 20}, "sites": [["Pd", "1a", 0, 0, 0], ["Pd", "2e", 0, 0.5, 0.5], ["Pd", "2g", 0, 0, 0.201], ["Pd", "2g", 0, 0, 0.4002], ["Pd", "4i", 0, 0.5, 0.1007], ["Pd", "4i", 0, 0.5, 0.3002], ["In", "1c", 0.5, 0.5, 0], ["Sn", "2h", 0.5, 0.5, 0.1988], ["Sn", "2h", 0.5, 0.5, 0.3997]], "relaxed_in": "r²SCAN", "starting_structure": "a calculated one from the Alexandria database"}, "values": {"mean_charges_e": {"Pd": -0.29, "In": 0.84, "Sn": 0.88}, "mean_basin_volumes_Å3": {"Pd": 16.2, "In": 14.7, "Sn": 15.5}}, "ground_state": {"method": "r²SCAN", "program": "our DFT code", "energy_above_hull_meV_per_atom": 8, "magnetic_order": "none"}, "run_times": {"this_property": ["Our DFT code, r²SCAN single point with Bader charges (20 atoms, 676 k-points): 19 s on 16 vCPUs (AMD EPYC)."]}}